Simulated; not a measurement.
{"formula": "LaMnGe2", "space_group": "P2_1/m", "property": "electric field gradients and quadrupole couplings", "method": {"name": "r²SCAN", "program": "dft", "known_error": "In our tests on 74 crystals, none a known magnet or with a U, 83 quadrupole couplings lay typically 10% from the measured ones, but small ones can be far off, and in four salts with nearly degenerate d orbitals Fe's Mössbauer splittings were mostly 1.6 to 3 times too large."}, "notes": ["The gradients are for atoms at rest. Vzz is the tensor's principal value of largest size. A coupling is the size of eQVzz/h, for the isotope's tabulated quadrupole moment Q (Stone, IAEA, INDC(NDS)-0833, 2021). A site's number counts its element's sites in the structure's order.", "The gradients are those of the magnetic state, whose order, uneven filling of the orbitals or slight distortion can give a site a gradient or an asymmetry that the structure's symmetry forbids. Where it makes a site's atoms differ, the largest is given. An NQR line leaves out the hyperfine field of that order, which would split it.", "The remaining notes are on the crystal's structure and ground state.", "A non-collinear magnetic order, of which none was calculated, may be lower.", "r²SCAN can give a metal moments that are too large, or that the real one lacks, and can choose the wrong order."], "caution": "Some of these results are doubtful; see the notes after them.", "values": {"sites": {"La": {"Vzz_1e21_V_per_m2": 1.61, "asymmetry": 0.43, "isotope": "139La", "quadrupole_coupling_size_MHz": 8.04, "highest_NQR_line_MHz": 1.69}, "Mn": {"Vzz_1e21_V_per_m2": 1.27, "asymmetry": 0.64, "Vzz_axis": "along b", "isotope": "55Mn", "quadrupole_coupling_size_MHz": 10.1, "highest_NQR_line_MHz": 2.84}, "Ge1": {"Vzz_1e21_V_per_m2": 11.0, "asymmetry": 0.04, "isotope": "73Ge", "quadrupole_coupling_size_MHz": 52.2, "highest_NQR_line_MHz": 8.7}, "Ge2": {"Vzz_1e21_V_per_m2": -6.74, "asymmetry": 0.43, "isotope": "73Ge", "quadrupole_coupling_size_MHz": 32.0, "highest_NQR_line_MHz": 5.24}}}, "structure": {"cell": {"a": 4.57, "b": 4.424, "c": 8.746, "beta": 104.34}, "sites": [["La", "2e", 0.0999, 0.25, 0.2091], ["Mn", "2e", 0.3422, 0.25, 0.6284], ["Ge", "2e", 0.465, 0.25, 0.9217], ["Ge", "2e", 0.7795, 0.25, 0.5065]], "relaxed_in": "r²SCAN", "starting_structure": "a calculated one from the Alexandria database"}, "ground_state": {"method": "r²SCAN", "program": "dft", "energy_above_hull_meV_per_atom": 66, "magnetic_order": "antiferromagnetic"}, "notes_on_the_results": {"notes": ["By Löwdin's projections, Mn's d orbitals hold 5.63 electrons, and dxy + dx²−y² − (dxz + dyz)/2 − dz² is +0.07, with z along the axis of Vzz. These counts move charge from anions to cations, so they compare only between sites with like neighbours, and to about 0.03 electron. A positive imbalance makes Vzz more positive, but uneven p orbitals, which aren't counted, often outweigh it.", "At La, Ge1 and Ge2, a coarser mesh of k-points may change the gradient by up to a quarter, or by 0.04 × 10²¹ V/m² where it is small.", "The remaining notes are on the crystal's structure and ground state.", "The crystal's relaxation began in space group Cmcm with 8 atoms in the primitive cell, and didn't keep that symmetry.", "Another structure of this formula, one from Alexandria in space group Pnma, lies 18 meV per atom below the crystal."]}, "run_times": {"this_property": ["r²SCAN single point with electric field gradients, 2 runs (16 atoms, spin-polarised): 60 s (294 k-points) and 75 s (560 k-points) on 16 vCPUs (AMD EPYC).", "r²SCAN single point (16 atoms, 288 k-points, spin-polarised): 81 s on 16 vCPUs (AMD EPYC).", "Together these used 58 vCPU-minutes."]}}